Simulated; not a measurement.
{"formula": "WMoSeS3", "space_group": "P-6m2", "property": "effective masses", "method": {"name": "r²SCAN+rVV10 without spin–orbit coupling or phonons, as the bare bands' conductivity masses, averaged over each edge's carriers at 300 K", "program": "The DFT code and BoltzTraP2 26.3.1", "known_error": "In our tests against HSE06 with spin–orbit coupling, r²SCAN's mean masses were 8% off for the electrons of 12 semiconductors and 13% off for the holes of nine, which were mostly too light."}, "notes": ["A carrier's mass is the harmonic mean over directions.", "The distance to the next band is the least at one k-point, among the states within 0.1 eV of the edge.", "Spin–orbit coupling on its heavy atoms can change the masses markedly.", "Values are capped at 50 mₑ. A heavier mass is only rough, and the interpolation's noise can make it far too light."], "caution": "The crystal's structure or ground state is in some doubt; see the notes after the results.", "values": {"electron_mass_mₑ": 0.67, "electron_masses_by_direction_mₑ": {"in the ab plane": 0.45, "along c": "over 50"}, "electron_density_of_states_mass_mₑ": 1.3, "effective_density_of_conduction_states_at_300_K_per_cm3": 3.7e+19, "conduction_bottom_at": "K", "distance_to_the_next_conduction_band_eV": 0.35, "hole_mass_mₑ": 0.78, "hole_masses_by_direction_mₑ": {"in the ab plane": 0.69, "along c": 1.1}, "hole_density_of_states_mass_mₑ": 0.76, "effective_density_of_valence_states_at_300_K_per_cm3": 1.7e+19, "valence_top_at": "Γ", "distance_to_the_next_valence_band_eV": 0.0}, "structure": {"cell": {"a": 3.201, "c": 25.282}, "sites": [["W", "2g", 0, 0, 0.2455], ["Mo", "1c", "1/3", "2/3", 0], ["Mo", "1d", "1/3", "2/3", 0.5], ["Se", "2g", 0, 0, 0.433], ["S", "2g", 0, 0, 0.0612], ["S", "2h", "1/3", "2/3", 0.1841], ["S", "2h", "1/3", "2/3", 0.3069]], "relaxed_in": "r²SCAN+rVV10", "starting_structure": "a calculated one from the Alexandria database"}, "ground_state": {"method": "r²SCAN+rVV10", "program": "dft", "energy_above_hull_meV_per_atom": 10, "magnetic_order": "none"}, "notes_on_the_results": {"notes": ["Electrons, whose edge lies at K: 0.45 mₑ in the ab plane and over 7300 along c, with a harmonic mean of 0.67. Their density-of-states mass, with all bands and valleys, is 1.29 mₑ. At the edge's own wavevector, the next band lies 0.35 eV higher. Among the states within 0.1 eV of the edge, that vertical distance is no smaller.", "The remaining notes are on the crystal's structure and ground state.", "The crystal's relaxation began in space group P3m1 with 12 atoms in the primitive cell, and ended within 0.03 Å of the higher symmetry of space group P-6m2.", "At its size, the gap in r²SCAN+rVV10 is typically 20 to 40% too narrow, by our tests, and can be under half the real one."]}, "run_times": {"this_property": ["r²SCAN+rVV10 single point with band energies, 5 runs (12 atoms, 200 k-points): from 10 s (bands at 42 k-points) to 20 s (bands at 320 k-points) on 16 vCPUs (AMD EPYC), summing to 74 s.", "r²SCAN+rVV10 single point with band energies, 2 runs (12 atoms, 200 k-points): 14 s (bands at 1 k-point) and 19 s (bands at 25 k-points) on 4 vCPUs (AMD EPYC).", "BoltzTraP2, band interpolation and Boltzmann transport (12 atoms, 6 bands, 209 irreducible k-points): 24 s on 4 vCPUs (AMD EPYC).", "Together these used 24 vCPU-minutes."]}}